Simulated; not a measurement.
{"material": "amorphous SiO₂/largely crystalline HfO₂ with an oxide layer of 75% Mo and 25% V", "family": "dipole layers between amorphous silica and largely crystalline hafnia", "design": {"dopant": "V", "codopant": "Mo", "share": 75}, "added_cations_1e14_per_cm2": {"Mo": 5.44, "V": 1.81}, "method": "Learned potentials made this structure. NEP89 quenched the two films, and PET-MAD relaxed them, and then, with every mass set to 25 u, melted the middle of the stack at 5000 K, held it at 3200 K for 4.5 ps, cooled it to 1400 K in 9 ps and then to 100 K, and relaxed it. r²SCAN at 500 eV (PAW, Γ point, dipole correction) then relaxed it for up to 12 steps, towards 0.12 eV/Å. Atoms tagged 0 stayed where the potentials put them, and those tagged 2 moved as one body. The undoped stacks' and crystalline oxides' values were calculated beforehand in the DFT code, with the same PAW files. A threshold shift is the vacuum step of a blank, which is the same stack with a layer of HfO₂, less this stack's.", "check_against_measurements": "This method missed its check: for six elements, differences between mean shifts were 0.32 V off, where 0.25 was allowed and predicting no change gives 0.44. That supports a large change's direction, and not its size. The other quantities are unchecked. No measured shift was compared for Mo. No measured shift was compared for V.", "limits": "There is no silicon channel, gate metal or fixed charge, and the layer was put at the interface by hand. The potentials have no explicit long-range electrostatics. PET-MAD's energies favour large dipoles more than r²SCAN's do, so it probably exaggerates differences between layers. The slab's free faces can set its gap. The melt's height is fixed by an assumed volume for each oxide, which the added thickness mostly repeats.", "note": "This is one small glass. Its step scatters from glass to glass by 0.6 to 1.2 V, depending on the layer, so only the mean of many is a prediction. A state's shares are as the DFT code divides it among the atoms, and another division would give other shares.", "zero_of_the_shifts": "The blank only adds HfO₂ to HfO₂, which should shift nothing, yet its vacuum step lies 0.26 ± 0.05 V from that of the stack with no layer, for an unknown cause. So the zero of these shifts is unsure by about that much, and those from the blank were mostly more negative than the measured ones. This layer's mean shift is negative from the blank and positive from the stack with no layer, so the calculation doesn't show which way it moves a threshold.", "threshold_shift_of_all_cells_V": {"mean": -0.216, "standard_error": 0.086, "cells": 121, "mean_from_the_stack_with_no_layer": 0.033}, "r2SCAN": {"vacuum_step_hafnia_less_silica_eV": -1.269, "slab_gap_eV": 1.868, "highest_filled_state_shares": {"Si": 0.0, "O": 0.95, "Hf": 0.05, "Mo": 0.0, "V": 0.0}, "lowest_empty_state_shares": {"Si": 0.0, "O": 0.35, "Hf": 0.03, "Mo": 0.55, "V": 0.07}, "threshold_shift_V": -0.648, "largest_force_left_eV_per_angstrom": 0.118, "dopants": {"Mo": {"effective_coordination_number": 4.13, "oxygen_bond_angstrom": 1.796, "share_of_its_oxygens_on_Si": 0.16, "share_of_its_oxygens_on_Hf": 0.48}, "V": {"effective_coordination_number": 3.68, "oxygen_bond_angstrom": 1.703, "share_of_its_oxygens_on_Si": 0.25, "share_of_its_oxygens_on_Hf": 0.25}}, "Si_O_Si_bridges": 43, "oxygens_on_one_Si": 10, "O_O_bonds": 0}, "structure_from_the_learned_potentials": {"cell_angstrom": [10.5, 10.5, 31.0], "elements": "Si Si O O Si O Si O O O O O Si O O O Si O O O O Si O O Si O O O O O Si O O O O O O Si O O Si O O O Si O O O O O O Si O Si O O O Si O Si Si O Si Si Si Si Si O Si O Si O O O O Hf O Hf O O Hf O O Hf Hf Hf O Hf Hf O Hf O O O O O O O O Hf Hf O O O Hf Hf O Hf O O O O O Hf O O Hf Hf O O O Hf O O O O O Hf O O O Hf Hf O O O O Hf Hf Hf O O O O Mo O O Mo Mo O O O O O O V O O V Mo O O O O O Mo O O O O Mo O O O O", "tags": "1110110010101001010011110011100110001110111001110010000001111010000001102221222211111211211112222121222122122211211222111121112111222122112121211111111111111111111111111111111", "positions_angstrom": [[8.114, 7.072, 12.862], [10.038, 1.362, 11.87], [7.779, 6.5, 11.379], [8.092, 8.083, 7.958], [0.026, 1.992, 9.001], [6.943, 8.082, 13.359], [3.524, 4.917, 7.984], [3.116, 3.634, 7.04], [3.582, 0.646, 10.934], [4.098, 6.416, 5.492], [4.018, 3.32, 11.473], [0.769, 2.7, 6.063], [10.298, 5.206, 18.43], [2.774, 8.664, 6.462], [2.64, 6.227, 7.625], [7.686, 1.558, 9.887], [5.498, 5.743, 6.124], [10.427, 2.303, 10.595], [1.29, 6.825, 5.536], [4.812, 10.078, 6.056], [4.312, 8.167, 13.151], [4.204, 4.813, 10.839], [2.418, 3.293, 14.146], [1.038, 4.302, 17.94], [6.309, 0.128, 6.25], [5.06, 5.32, 7.631], [3.732, 8.488, 10.641], [3.648, 6.017, 11.765], [3.282, 4.681, 9.53], [6.863, 2.955, 7.694], [2.055, 2.389, 7.019], [5.151, 2.076, 9.405], [6.248, 1.099, 15.068], [10.346, 6.828, 7.877], [1.585, 2.335, 8.577], [8.13, 5.674, 8.972], [10.003, 10.308, 11.416], [7.443, 2.28, 11.34], [5.988, 1.73, 11.822], [6.619, 6.899, 6.068], [10.405, 9.66, 9.965], [1.522, 9.572, 9.984], [8.084, 5.785, 13.886], [3.594, 10.123, 8.491], [2.75, 7.057, 6.231], [7.725, 3.848, 11.002], [5.701, 5.235, 10.345], [5.689, 10.147, 17.55], [6.418, 1.572, 5.491], [9.166, 7.465, 5.636], [8.561, 1.791, 12.388], [3.431, 10.082, 6.885], [10.021, 4.987, 6.126], [7.791, 7.989, 6.351], [2.642, 0.963, 6.521], [6.151, 4.342, 5.517], [6.517, 0.387, 7.835], [3.38, 7.605, 11.962], [9.667, 8.196, 9.866], [3.107, 9.854, 10.007], [4.618, 1.908, 10.938], [9.66, 3.036, 8.046], [7.313, 5.287, 10.402], [9.029, 7.041, 8.798], [10.364, 6.546, 6.266], [6.956, 3.012, 6.06], [6.589, 1.735, 8.721], [8.534, 3.008, 5.664], [9.867, 3.431, 6.471], [10.136, 0.381, 8.854], [5.533, 7.898, 14.154], [7.341, 9.453, 5.798], [5.99, 7.312, 25.503], [8.382, 9.061, 23.496], [3.182, 0.311, 25.45], [3.375, 2.057, 21.42], [5.661, 2.062, 23.692], [9.799, 0.308, 23.981], [5.989, 0.312, 25.503], [3.132, 9.062, 23.493], [5.465, 9.152, 21.019], [4.982, 7.26, 21.764], [8.823, 9.965, 17.896], [0.262, 1.903, 21.064], [5.566, 1.527, 18.768], [7.133, 9.061, 25.08], [6.91, 3.964, 15.788], [1.272, 9.17, 21.733], [4.548, 7.312, 23.976], [5.46, 5.467, 19.031], [8.588, 7.03, 20.841], [9.941, 10.459, 21.652], [4.549, 3.748, 21.898], [5.661, 5.561, 23.691], [3.132, 2.062, 23.494], [0.74, 0.308, 25.506], [3.132, 5.565, 23.494], [3.319, 0.744, 14.319], [8.43, 3.812, 25.455], [5.301, 5.39, 21.079], [1.885, 5.558, 25.081], [5.989, 3.812, 25.505], [0.41, 9.06, 23.693], [5.478, 6.339, 14.668], [7.134, 5.561, 25.081], [1.885, 2.059, 25.081], [9.118, 8.107, 19.347], [7.134, 2.06, 25.081], [0.74, 3.809, 25.509], [3.18, 3.811, 25.449], [0.126, 5.739, 19.985], [9.668, 3.594, 21.7], [8.382, 2.062, 23.497], [1.539, 5.567, 21.402], [3.509, 4.437, 17.39], [3.182, 7.312, 25.452], [9.797, 7.309, 23.981], [4.548, 3.812, 23.977], [1.894, 0.646, 21.639], [8.939, 1.637, 20.042], [3.266, 5.452, 20.146], [8.177, 3.514, 20.238], [0.41, 5.559, 23.694], [3.005, 9.881, 17.187], [1.026, 9.759, 14.383], [2.388, 7.155, 18.428], [0.409, 2.06, 23.696], [2.221, 2.674, 17.94], [1.81, 3.437, 21.422], [7.343, 5.383, 20.924], [0.741, 7.309, 25.506], [1.886, 9.058, 25.08], [9.797, 3.809, 23.982], [5.337, 8.871, 15.418], [8.431, 7.312, 25.456], [8.431, 0.31, 25.454], [4.6, 7.071, 17.188], [4.521, 0.23, 15.915], [4.549, 0.313, 23.978], [8.522, 10.104, 19.953], [5.66, 9.062, 23.69], [9.915, 6.47, 17.48], [8.382, 5.563, 23.496], [6.544, 0.14, 19.946], [1.839, 1.758, 14.442], [7.284, 1.897, 17.633], [4.313, 1.838, 17.061], [2.328, 8.959, 18.564], [3.87, 5.846, 18.316], [1.016, 9.454, 19.71], [3.707, 2.125, 19.443], [6.303, 2.984, 19.902], [4.601, 0.339, 21.832], [1.226, 7.066, 14.978], [1.835, 7.867, 12.407], [6.597, 5.023, 14.405], [0.707, 8.806, 17.341], [1.483, 1.818, 16.209], [5.924, 8.358, 17.52], [7.404, 2.181, 15.899], [1.047, 1.868, 19.242], [3.653, 9.233, 19.757], [8.981, 1.96, 15.361], [9.569, 7.734, 12.889], [10.131, 7.462, 21.937], [0.654, 8.169, 13.844], [0.575, 1.605, 13.087], [9.393, 8.444, 15.491], [5.9, 8.13, 19.178], [8.943, 4.328, 18.649], [9.509, 8.365, 17.222], [7.383, 7.778, 17.065], [2.145, 7.422, 21.542], [6.058, 4.125, 13.223], [7.467, 8.652, 21.194]]}, "structure_after_r2SCAN": {"cell_angstrom": [10.5, 10.5, 31.0], "elements": "Si Si O O Si O Si O O O O O Si O O O Si O O O O Si O O Si O O O O O Si O O O O O O Si O O Si O O O Si O O O O O O Si O Si O O O Si O Si Si O Si Si Si Si Si O Si O Si O O O O Hf O Hf O O Hf O O Hf Hf Hf O Hf Hf O Hf O O O O O O O O Hf Hf O O O Hf Hf O Hf O O O O O Hf O O Hf Hf O O O Hf O O O O O Hf O O O Hf Hf O O O O Hf Hf Hf O O O O Mo O O Mo Mo O O O O O O V O O V Mo O O O O O Mo O O O O Mo O O O O", "tags": "1110110010101001010011110011100110001110111001110010000001111010000001102221222211111211211112222121222122122211211222111121112111222122112121211111111111111111111111111111111", "positions_angstrom": [[8.221, 6.953, 12.905], [10.083, 1.332, 11.903], [7.865, 6.436, 11.41], [8.092, 8.083, 7.958], [0.032, 1.989, 9.01], [7.052, 7.947, 13.436], [3.524, 4.917, 7.984], [3.116, 3.634, 7.04], [3.587, 0.661, 10.932], [4.098, 6.416, 5.492], [4.068, 3.327, 11.487], [0.769, 2.7, 6.063], [10.549, 4.856, 18.515], [2.774, 8.664, 6.462], [2.64, 6.227, 7.625], [7.701, 1.532, 9.87], [5.498, 5.743, 6.124], [10.467, 2.274, 10.618], [1.29, 6.825, 5.536], [4.812, 10.078, 6.056], [4.431, 8.041, 13.179], [4.224, 4.814, 10.836], [2.497, 3.03, 14.272], [1.287, 3.956, 18.018], [6.309, 0.128, 6.25], [5.06, 5.32, 7.631], [3.77, 8.517, 10.68], [3.632, 6.01, 11.746], [3.305, 4.665, 9.528], [6.863, 2.955, 7.694], [2.055, 2.389, 7.019], [5.161, 2.087, 9.409], [6.357, 0.789, 15.13], [10.346, 6.828, 7.877], [1.585, 2.335, 8.577], [8.13, 5.674, 8.972], [10.001, 10.287, 11.418], [7.475, 2.251, 11.325], [6.018, 1.691, 11.805], [6.619, 6.899, 6.068], [10.413, 9.654, 9.967], [1.534, 9.564, 9.997], [8.196, 5.634, 13.893], [3.594, 10.123, 8.491], [2.75, 7.057, 6.231], [7.742, 3.814, 10.962], [5.724, 5.26, 10.373], [5.861, 9.835, 17.607], [6.418, 1.572, 5.491], [9.166, 7.465, 5.636], [8.599, 1.794, 12.389], [3.431, 10.082, 6.885], [10.021, 4.987, 6.126], [7.791, 7.989, 6.351], [2.642, 0.963, 6.521], [6.151, 4.342, 5.517], [6.517, 0.387, 7.835], [3.432, 7.603, 11.986], [9.673, 8.189, 9.863], [3.116, 9.86, 10.016], [4.641, 1.907, 10.942], [9.66, 3.036, 8.046], [7.341, 5.268, 10.403], [9.029, 7.041, 8.798], [10.364, 6.546, 6.266], [6.956, 3.012, 6.06], [6.589, 1.735, 8.721], [8.534, 3.008, 5.664], [9.867, 3.431, 6.471], [10.152, 0.377, 8.854], [5.629, 7.692, 14.187], [7.341, 9.453, 5.798], [6.214, 6.894, 25.607], [8.606, 8.643, 23.6], [3.406, -0.107, 25.555], [3.62, 1.646, 21.523], [5.885, 1.644, 23.796], [10.023, -0.11, 24.085], [6.213, -0.106, 25.608], [3.357, 8.644, 23.598], [5.721, 8.765, 21.111], [5.236, 6.868, 21.852], [9.085, 9.615, 17.997], [0.498, 1.511, 21.17], [5.802, 1.179, 18.841], [7.358, 8.643, 25.185], [7.097, 3.676, 15.732], [1.498, 8.773, 21.858], [4.772, 6.894, 24.081], [5.717, 5.18, 19.183], [8.828, 6.645, 20.906], [10.17, 10.06, 21.752], [4.804, 3.325, 21.999], [5.885, 5.143, 23.795], [3.356, 1.644, 23.598], [0.964, -0.11, 25.611], [3.356, 5.147, 23.598], [3.412, 0.508, 14.413], [8.654, 3.394, 25.559], [5.546, 4.989, 21.207], [2.109, 5.14, 25.186], [6.213, 3.394, 25.609], [0.634, 8.642, 23.798], [5.617, 6.121, 14.656], [7.359, 5.143, 25.186], [2.109, 1.641, 25.185], [9.343, 7.728, 19.409], [7.358, 1.642, 25.186], [0.964, 3.391, 25.613], [3.404, 3.393, 25.554], [0.377, 5.385, 20.068], [9.907, 3.213, 21.796], [8.606, 1.644, 23.601], [1.775, 5.147, 21.509], [3.792, 4.055, 17.555], [3.406, 6.894, 25.557], [10.022, 6.891, 24.086], [4.773, 3.394, 24.081], [2.124, 0.239, 21.738], [9.173, 1.258, 20.142], [3.503, 5.059, 20.275], [8.419, 3.147, 20.33], [0.634, 5.141, 23.799], [3.175, 9.595, 17.338], [1.089, 9.672, 14.512], [2.614, 6.769, 18.538], [0.633, 1.642, 23.8], [2.466, 2.313, 18.036], [2.048, 3.03, 21.539], [7.589, 4.996, 21.031], [0.966, 6.891, 25.61], [2.11, 8.64, 25.184], [10.022, 3.391, 24.086], [5.407, 8.579, 15.511], [8.655, 6.894, 25.56], [8.655, -0.108, 25.558], [4.843, 6.704, 17.296], [4.616, -0.059, 15.989], [4.773, -0.105, 24.082], [8.741, 9.737, 20.039], [5.884, 8.644, 23.795], [10.134, 6.113, 17.554], [8.606, 5.145, 23.6], [6.771, -0.22, 20.018], [1.902, 1.491, 14.529], [7.461, 1.61, 17.639], [4.476, 1.527, 17.152], [2.562, 8.583, 18.688], [4.117, 5.493, 18.456], [1.254, 9.064, 19.821], [3.953, 1.71, 19.551], [6.546, 2.622, 19.975], [4.844, -0.07, 21.931], [1.458, 6.948, 14.968], [1.911, 7.922, 12.468], [6.747, 4.812, 14.408], [0.944, 8.425, 17.447], [1.604, 1.532, 16.306], [6.118, 8.051, 17.566], [7.539, 1.882, 15.898], [1.298, 1.523, 19.356], [3.913, 8.825, 19.847], [9.105, 1.579, 15.358], [9.68, 7.61, 12.958], [10.327, 7.07, 22.035], [0.745, 8.074, 13.949], [0.634, 1.474, 13.127], [9.65, 8.13, 15.573], [6.182, 7.819, 19.228], [9.199, 3.968, 18.753], [9.747, 8.008, 17.316], [7.586, 7.534, 17.062], [2.34, 7.015, 21.663], [6.196, 3.982, 13.185], [7.717, 8.279, 21.276]]}, "run_times": ["melt and quench of 2 cells with the learned potential PET-MAD, 64 runs (175 atoms): 3,344 to 6,126 s each on 4 vCPUs (AMD EPYC, Intel Xeon).", "r²SCAN relaxation, 128 runs (175 atoms): 108 to 1,922 s each on 16 vCPUs (AMD EPYC, Intel Xeon).", "HSE06 single point, 3 runs (175 atoms): 608 to 1,364 s each on 16 vCPUs (AMD EPYC, Intel Xeon)."]}